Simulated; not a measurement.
{"formula": "SrLaCuSe3", "space_group": "Pnma", "property": "spin–orbit splittings at the band edges", "method": {"name": "r²SCAN with spin–orbit coupling", "program": "dft", "known_error": "In our tests on 11 semiconductors with no atom heavier than tellurium, r²SCAN's split-off energies were typically 5% under the measured ones (in Carrier and Wei, arXiv:cond-mat/0403409), while its gaps are usually too narrow, and its spin splittings have had only one test against measurement (Sakano et al., arXiv:1205.3005)."}, "notes": ["The bands, and so the gap, were made self-consistent with spin–orbit coupling, with no atom moved.", "The crystal has an inversion, which with time reversal keeps every level twofold, so no band's spins are split.", "The remaining notes are on the crystal's structure and ground state.", "r²SCAN+rVV10 puts Cu's and Ag's filled d levels too high, so such a compound's gap is typically 0.6 to 1.1 eV too narrow, and can close."], "caution": "Some of these results are doubtful; see the notes after them.", "values": {"r²SCAN_gap_without_the_coupling_eV": 1.39, "r²SCAN_gap_with_the_coupling_eV": 1.35, "valence_top_at": "Γ", "conduction_bottom_at": "Γ", "valence_spin_splitting_meV": 0, "valence_spin_splitting_coefficient_α_eV_Å": 0, "conduction_spin_splitting_meV": 0, "conduction_spin_splitting_coefficient_α_eV_Å": 0}, "structure": {"cell": {"a": 11.244, "b": 4.19, "c": 13.201}, "sites": [["Sr", "4c", 0.2044, 0.25, 0.0032], ["La", "4c", 0.4871, 0.25, 0.776], ["Cu", "4c", 0.2644, 0.25, 0.2809], ["Se", "4c", 0.1096, 0.25, 0.4106], ["Se", "4c", 0.2477, 0.25, 0.6764], ["Se", "4c", 0.4491, 0.25, 0.3797]], "relaxed_in": "r²SCAN+rVV10", "starting_structure": "a calculated one from the Open Quantum Materials Database"}, "ground_state": {"method": "r²SCAN+rVV10", "program": "dft", "energy_above_hull_meV_per_atom": 15, "magnetic_order": "none"}, "notes_on_the_results": {"notes": ["Without the coupling, the valence edge at Γ has three levels within 171 meV. With it, the second pair of levels there lies 104 meV lower than the first, and the third 244 meV lower. The closest fit to one threefold level has a split-off energy of 150 meV. That doesn't count as a value, since without the coupling another level lies only 55 meV beyond them, and may be among those pairs.", "Without the coupling, the conduction edge isn't a threefold level that lies clear of the other bands, so it gets no split-off energy.", "The remaining notes are on the crystal's structure and ground state.", "The crystal lies 15 meV per atom above another structure of this formula, one built by analogy with a form of SrLaCuS₃, in space group Pnma too but with its atoms arranged differently."]}, "run_times": {"this_property": ["r²SCAN single point (24 atoms, 20 k-points): 19 s on 4 vCPUs (Intel Xeon).", "r²SCAN single point (24 atoms, 72 k-points): 11 s on 16 vCPUs (AMD EPYC).", "r²SCAN single point with band energies (24 atoms, 20 k-points, bands at 36 k-points): 25 s on 16 vCPUs (Intel Xeon).", "r²SCAN single point with band energies (24 atoms, 20 k-points, bands at 4 k-points): 31 s on 4 vCPUs (Intel Xeon).", "r²SCAN+SOC single point with band energies (24 atoms, 20 k-points, with a search for the band edges over many further k-points): 63 s on 16 vCPUs (Intel Xeon).", "Together these used 30 vCPU-minutes."]}}